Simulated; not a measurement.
{"formula": "K3PtHS2O6Cl2", "space_group": "Cmc2_1", "property": "relaxed structure and formation energy", "method": {"name": "r²SCAN", "program": "dft", "known_error": "On oxides and halides in our tests, it missed measured formation enthalpies by 0.07 eV per atom and volumes by 1% on average. Its competing phases and elements may have used one too. Put on one zero, their energies agreed within 0.13 meV per atom in nine of ten, but about one magnetic run in fifty ended in another state."}, "notes": ["A learned potential took the relaxation's first steps, and DFT finished it. No distortion of lower symmetry was looked for, except any that an order of spins or orbitals brings, so the crystal may be unstable against one.", "The values with spin–orbit coupling rest on a further run, with no atom moved. All the others leave it out.", "The hull is built from a list of measured and predicted phases of these elements, in the same method. Most of those were relaxed by a learned potential and then loosely by DFT, which in a few left the potential's cell as it was.", "In our tests the cohesive energies of 22 transition metals missed by 0.4 eV per atom on average, and a compound carries its elements' errors in proportion.", "A label such as K1 counts that element's sites, in the structure's order.", "Our list of phases has no other structure of this formula, so none was compared.", "In our tests on compounds of Rh, Ir, Pd, Pt or Au with oxygen or a halogen, the gap in r²SCAN was typically 30 to 50% narrower than HSE06's, which may itself be too wide.", "With spin–orbit coupling a gap in r²SCAN is usually too narrow, so it needn't be nearer the real one than the gap without."], "values": {"formation_energy_eV_per_atom": -1.616, "energy_above_hull_meV_per_atom": 46, "cohesive_energy_eV_per_atom": 4.02, "band_gap_eV": 3.59, "gap_is_direct": false, "least_direct_gap_eV": 3.61, "density_g_per_cm3": 3.26, "volume_Å3_per_atom": 18.5, "magnetic_order": "none", "formation_energy_with_spin_orbit_eV_per_atom": -1.61, "band_gap_with_spin_orbit_eV": 3.42, "least_direct_gap_with_spin_orbit_eV": 3.42, "dimensions_of_bonding": 3, "is_polar": true, "nearest_neighbours_Å": {"H–O": 1.19, "S–O": 1.47, "Pt–S": 2.24, "Pt–Cl": 2.41, "K–O": 2.72}, "neighbours": {"K1": "2 O at 2.72 Å (93° apart) and 4 Cl (2 at 3.14 and 2 at 3.16 Å) [distorted KO₂Cl₄ trigonal prism]", "K2": "6 O at 2.75 to 2.99 Å and 2 Cl at 3.30 and 3.34 Å [1 more Cl at 3.96 Å]", "Pt": "2 S at 2.24 Å and 2 Cl at 2.41 Å [PtS₂Cl₂ square, angles 88 to 95°]", "H": "2 O at 1.19 Å (174° apart)", "S": "3 O (1 at 1.47, 1 at 1.48 and 1 at 1.53 Å) and 1 Pt at 2.24 Å", "Cl": "1 Pt at 2.41 Å and 4 K at 3.14 to 3.34 Å", "O1": "1 H at 1.19 Å, 1 S at 1.53 Å and 1 K at 2.75 Å", "O2 and O3": "1 S at 1.47 to 1.48 Å and 3 K at 2.72 to 2.99 Å"}, "shortest_distances_of_other_pairs_Å": {"K–S": 3.36, "K–Pt": 3.52}, "lowest_mixture_of_other_formulas": [{"formula": "K3HS2O8", "space_group": "C2/c", "share_of_atoms": 0.467, "formation_energy_eV_per_atom": -1.857, "structure_is_from": "the Materials Project"}, {"formula": "K2PtCl4", "space_group": "P4/mmm", "share_of_atoms": 0.233, "formation_energy_eV_per_atom": -1.585, "structure_is_from": "the Materials Project"}, {"formula": "KHSO4", "space_group": "Pbca", "share_of_atoms": 0.233, "formation_energy_eV_per_atom": -1.667, "structure_is_from": "the Materials Project"}, {"formula": "PtS", "space_group": "P4_2/mmc", "share_of_atoms": 0.067, "formation_energy_eV_per_atom": -0.546, "structure_is_from": "the Materials Project"}], "energy_above_that_mixture_meV_per_atom": 46}, "measured": ["Measured at an unlisted temperature: a = 15.134 Å, b = 10.490 Å and c = 7.054 Å (Kehr et al., Acta Crystallographica B 36, 2545, 1980; COD 2106536). The relaxed volume is 0.9% smaller. In the measured cell, the relaxed fractional coordinates put every atom but H within 0.04 Å of its measured place, and every H within 0.15 Å. A measured place of H is often rough, above all where it was found with X-rays, which hardly see H and put it too near the atom that it is bonded to.", "Measured: volume 18.66 Å³/atom (diffraction)."], "structure": {"cell": {"a": 15.078, "b": 10.445, "c": 7.046}, "sites": [["K", "4a", 0, 0.1244, 0], ["K", "8b", 0.2211, 0.3582, 0.1835], ["Pt", "4a", 0, 0.2472, 0.5341], ["H", "4a", 0, 0.4883, 0.7551], ["S", "8b", 0.1093, 0.3505, 0.6858], ["Cl", "8b", 0.1107, 0.1188, 0.3779], ["O", "8b", 0.0789, 0.4836, 0.7488], ["O", "8b", 0.131, 0.2746, 0.8572], ["O", "8b", 0.189, 0.3703, 0.5697]], "relaxed_in": "r²SCAN", "before_relaxation": {"source": "a measured one from the Crystallography Open Database", "space_group": "Cmc2_1", "cell": {"a": 15.134, "b": 10.49, "c": 7.054}, "sites": [["K", "4a", 0, 0.1237, 0], ["K", "8b", 0.2201, 0.3606, 0.1814], ["Pt", "4a", 0, 0.2463, 0.5326], ["H", "4a", 0, 0.4797, 0.7385], ["S", "8b", 0.1093, 0.3484, 0.6862], ["Cl", "8b", 0.1098, 0.1196, 0.3788], ["O", "8b", 0.0787, 0.4805, 0.7507], ["O", "8b", 0.1304, 0.2726, 0.8547], ["O", "8b", 0.1882, 0.3694, 0.571]]}}, "notes_on_the_results": {"notes": ["The formation energy is relative to bcc K, fcc Pt, H₂ molecules, orthorhombic S₈, Cl₂ molecules and O₂ molecules.", "The relaxed crystal is itself among the listed phases, one from the Materials Project, and the Materials Project or the COD lists a sample in its space group.", "No moments survive from a start with parallel spins.", "The band gap is indirect, from Γ to the zone-boundary point k = (1, 0, 0). The least direct gap lies at the zone-boundary point k = (1, 0, 0). Here k is in the reciprocal axes of the conventional cell."]}, "run_times": {"relaxation_and_ground_state": ["The learned potential PET-MAD, first guess at the structure, which DFT may not use (30 atoms): 16 s on 4 vCPUs (Intel Xeon).", "r²SCAN single point, 2 runs (30 atoms): 19 s (72 k-points) and 29 s (24 k-points, spin-polarised) on 16 vCPUs (AMD EPYC).", "r²SCAN single point (30 atoms, 16 k-points): 20 s on 4 vCPUs (AMD EPYC).", "r²SCAN relaxation (30 atoms, 24 k-points, 7 steps): 20 s on 16 vCPUs (AMD EPYC).", "r²SCAN single point with band energies, 3 runs (30 atoms, 24 k-points): from 18 s (bands at 18 k-points) to 32 s (bands at 46 k-points) on 16 vCPUs (AMD EPYC), summing to 68 s.", "r²SCAN+SOC single point with band energies, 2 runs (30 atoms, 16 k-points): 39 s (bands at 11 k-points) and 96 s (with a search for the band edges over many further k-points) on 16 vCPUs.", "Together these used 75 vCPU-minutes."]}}